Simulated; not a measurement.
{"formula": "YHfAu6", "space_group": "Pmm2", "property": "Bader charges", "method": {"name": "r²SCAN, with Bader's analysis of the density", "program": "our DFT code", "known_error": "In our tests on over 100 crystals, our DFT code's and VASP's mean charges of an element differed by 0.01 e in the median, and by about 0.3 e at most, in perchlorates, where our DFT code's match a calculation with all the electrons."}, "notes": ["Sites are numbered by element in the order of the structure's list, and are given only where an element's atoms differ by 0.05 e or more.", "A Bader charge is not an oxidation state: in a salt it's usually smaller, and in an alloy it also counts how the atoms share the space.", "Our own script averages the atoms' charges, and gives any maximum of the density on a bond between two like atoms of a non-metal or metalloid to those atoms.", "Electrons between the atoms, as in an electride, count as an atom's unless the density has a maximum there.", "The values leave out spin–orbit coupling."], "structure": {"cell": {"a": 4.894, "b": 6.166, "c": 4.998}, "sites": [["Y", "1a", 0, 0, 0], ["Hf", "1d", 0.5, 0.5, 0.3158], ["Au", "1b", 0, 0.5, 0.0062], ["Au", "1c", 0.5, 0, 0.3346], ["Au", "2g", 0, 0.2664, 0.4971], ["Au", "2h", 0.5, 0.2584, 0.8225]], "relaxed_in": "r²SCAN", "starting_structure": "a calculated one from the Open Quantum Materials Database"}, "values": {"mean_charges_e": {"Y": 1.86, "Hf": 1.95, "Au": -0.63}, "charges_of_unlike_sites_e": {"Au1": -0.57, "Au2": -0.63, "Au3": -0.63, "Au4": -0.67}, "mean_basin_volumes_Å3": {"Y": 13.5, "Hf": 13.1, "Au": 20.7}}, "ground_state": {"method": "r²SCAN", "program": "our DFT code", "energy_above_hull_meV_per_atom": 1, "magnetic_order": "none"}, "run_times": {"this_property": ["Our DFT code, r²SCAN single point with Bader charges (8 atoms, 588 k-points): 59 s on 4 vCPUs (AMD EPYC)."]}}